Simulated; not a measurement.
{"formula": "Sn2P2O7", "space_group": "P-1", "property": "lattice thermal conductivity", "of": {"temperature_K": 300}, "method": {"name": "the phonons' Boltzmann equation with three-phonon, four-phonon and isotope scattering, and wave-like tunnelling between branches, on forces from r²SCAN", "program": "The DFT code, phono3py 4.13 and FourPhonon 1.3, with our own scripts for the force constants", "known_error": "In our tests near 300 K, some in PBEsol, crystals that were too anharmonic for this method or had imaginary modes came out at 0.3 to 4 times the measured value."}, "notes": ["An element's sites are numbered in the order in which the structure lists them.", "Wavevectors q are in the reciprocal axes of the conventional cell.", "The values leave out spin–orbit coupling.", "The remaining notes are on the crystal's structure and ground state.", "The gap in r²SCAN is typically 20 to 30% too narrow, by our tests."], "caution": "Some of these results are doubtful; see the notes after them.", "structure": {"cell": {"a": 5.32, "b": 11.554, "c": 11.699, "alpha": 99.82, "beta": 98.19, "gamma": 97.97}, "sites": [["Sn", "2i", 0.1549, 0.341, 0.4662], ["Sn", "2i", 0.2294, 0.8631, 0.9698], ["Sn", "2i", 0.2854, 0.0053, 0.6444], ["Sn", "2i", 0.3113, 0.5584, 0.1297], ["P", "2i", 0.1824, 0.2161, 0.8473], ["P", "2i", 0.1961, 0.7642, 0.3496], ["P", "2i", 0.2974, 0.62, 0.7626], ["P", "2i", 0.303, 0.1727, 0.2395], ["O", "2i", 0.0345, 0.7678, 0.0833], ["O", "2i", 0.0937, 0.2531, 0.7226], ["O", "2i", 0.1344, 0.5979, 0.6403], ["O", "2i", 0.1349, 0.1791, 0.3353], ["O", "2i", 0.1514, 0.1249, 0.1167], ["O", "2i", 0.1534, 0.7593, 0.4752], ["O", "2i", 0.1817, 0.6939, 0.8545], ["O", "2i", 0.2295, 0.0882, 0.8171], ["O", "2i", 0.3335, 0.8847, 0.3389], ["O", "2i", 0.3196, 0.6602, 0.2996], ["O", "2i", 0.3533, 0.5035, 0.7947], ["O", "2i", 0.429, 0.3009, 0.9056], ["O", "2i", 0.4217, 0.3105, 0.2458], ["O", "2i", 0.4695, 0.8913, 0.7382]], "relaxed_in": "r²SCAN", "starting_structure": "a measured one from the Crystallography Open Database"}, "values": {"conductivity_W_per_m_K": null}, "ground_state": {"method": "r²SCAN", "program": "dft", "energy_above_hull_meV_per_atom": 0, "magnetic_order": "none"}, "notes_on_the_results": {"notes": ["The conductivity isn't settled, since the calculation gives its phonons a mean width of 13.2% of their frequencies, which is too wide for the method, whose limit is 8%. That width may be the method's error, since the crystal has stiff bonds, with phonons up to 1192 cm⁻¹, and where such bonds swing, as in a molecular ion, this method can overstate four-phonon scattering. Without four-phonon scattering, whose calculated rates are unsure once they are so high, the mean width would be 3.8%. The fitted force constants give no imaginary phonon.", "The solution itself came to 0.53 W/(m K), as a mean over directions. That and the figures below may be far off, and count as no values. In our tests, crystals that were too anharmonic mostly came out at 0.4 to 0.9 times their measured conductivities, but CuI at 4 times. The force constants were fitted to the forces in 142 randomly displaced supercells, with Born charges found by perturbation theory with r²SCAN.", "By direction, the solution came to 0.56 W/(m K) along a, 0.52 along b and 0.51 along c, and its principal values are 0.48, 0.51 and 0.59. The lowest lies 35° from the normal to a and c.", "The heat capacity is 1.80 MJ/(m³ K). In displacements as large as classical thermal motion's, the cubic forces are 14% of the harmonic ones. The strongest bonds set that figure, which says little of a loosely held atom. Over all the modes, most of which carry little heat, the phonons' widths are on average 13.2% of their frequencies, and would be 3.8% without four-phonon scattering. Four-phonon collisions make 53% of the scattering of those that carry the heat.", "Half of the heat is carried by phonons below 68 cm⁻¹, and nine tenths below 522, in a spectrum that reaches 1192 and whose widest gap runs from 749 to 902. Half is carried by free paths of over 0.51 nm, in modes that hold 6.0% of the heat capacity. Half is carried by phonons that are faster than 0.87 km/s, and half by those that live longer than 0.63 ps. These medians follow whichever modes still carry the heat, so more scattering can raise them.", "By frequency, in steps of 100 cm⁻¹ from zero, the shares of the heat are 60, 10, 13, 4, 2 and 6%, with 4% above 600. By branch, counted from the lowest at each wavevector, the first 6 carry 12, 10, 5, 3, 2 and 3%, and the other 126 together 64%.", "These are the 8 modes with the largest shares of the heat on this mesh of 81 wavevectors, each with its number of equivalent wavevectors, its frequency, speed and lifetime, and their joint share: branch 1 at q = (1/9, −1/3, 0), ×2, 22 cm⁻¹, 1.7 km/s, 4.1 ps, 3.3%; branch 8 at q = (1/9, 0, −1/3), ×2, 45 cm⁻¹, 2.4 km/s, 1.7 ps, 2.8%; branch 1 at q = (0, 0, 1/3), ×2, 13 cm⁻¹, 1.4 km/s, 4.4 ps, 2.6%; branch 3 at q = (1/9, 0, 0), ×2, 21 cm⁻¹, 2.9 km/s, 1.7 ps, 2.6%; branch 2 at q = (1/9, −1/3, 0), ×2, 23 cm⁻¹, 1.9 km/s, 2.5 ps, 2.6%; branch 2 at q = (1/9, 0, 0), ×2, 15 cm⁻¹, 2.1 km/s, 2.9 ps, 2.5%; branch 1 at q = (1/9, 0, −1/3), ×2, 20 cm⁻¹, 1.4 km/s, 2.5 ps, 1.4%; branch 2 at q = (1/9, 0, −1/3), ×2, 21 cm⁻¹, 2.0 km/s, 0.94 ps, 1.1%. The modes nearest Γ also stand for the longer waves that the mesh misses, so their shares, and those of the lowest frequencies, depend on the mesh. The four-phonon rates are sampled at random, so the lifetime and share of a mode that is scattered mostly that way can be far off.", "It would be 47% higher without four-phonon scattering, the same with one isotope of each element, and the same by relaxation times, which treat every collision as resisting the flow. Tunnelling between modes gives 81% of it, or 0.43 W/(m K), which is left out of the shares of the heat above. In grains of 100 nm, whose walls scatter every phonon, it is 0.53 W/(m K), or 100% as much. That includes 0.43 W/(m K) of tunnelling, which was calculated again with the walls' scattering added to the modes' widths. Of the heat in those grains, tunnelling aside, half is carried below 69 cm⁻¹ and nine tenths below 524, and the lowest three branches carry 27%. With tunnelling, the conductivity within such a grain is 0.56 W/(m K) along a, 0.52 along b and 0.51 along c. Tunnelling isn't calculated again for the mean values without four-phonon scattering and with one isotope of each element, but is held at 0.43 W/(m K).", "By the fitted force constants, the lowest optical mode at Γ is 25 cm⁻¹, with 56% of its kinetic energy on Sn (23% on Sn2 and 15% on Sn4), 32% on O and 12% on P; and the lowest mode of the waves that double the cell, at q = (0, 1/2, 0), is 15 cm⁻¹, with 55% of its kinetic energy on Sn (21% on Sn2 and 17% on Sn3), 32% on O and 13% on P. Under 40 cm⁻¹ the fit can be off by tens of cm⁻¹, and can hide a weak instability. A mode can be low because its atoms are heavy, so these shares needn't show which atom is held most loosely.", "At 300 K its phonons are strongly damped. Heat then also shifts their frequencies, which is left out, and can change the value by a third or more. The widths and the four-phonon share may be too high, and the conductivity too low, since the crystal has stiff bonds, with phonons up to 1192 cm⁻¹, and where such bonds swing, as in a molecular ion, this method can overstate four-phonon scattering.", "In its harmonic spectrum, by frozen waves, a mode at Γ or on the zone's boundary is too soft, beside the calculation's noise, to be sure of its frequency or that it's real."]}, "run_times": {"this_property": ["Drawing of randomly displaced supercells: 9 s on 4 vCPUs (AMD EPYC).", "r²SCAN single point, 146 runs: from 8 s (132 atoms, 1 k-point) to 68 s (220 atoms, 4 k-points) on 16 vCPUs, summing to 55 min.", "r²SCAN DFPT permittivity and Born charges with their ground state (44 atoms, 16 k-points, further k-points of its own for the field's response): 54 s on 16 vCPUs (AMD EPYC).", "phono3py and FourPhonon, phonon Boltzmann transport with three-phonon scattering and randomly sampled four-phonon processes, after a fit of force constants to given forces (44 atoms, 81 three-phonon q-points): 74 min on 16 vCPUs (AMD EPYC).", "Together these used 35 vCPU-hours."]}}